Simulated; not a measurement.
{"formula": "Zr10CrSb4As", "space_group": "I422", "property": "orbital make-up of the electronic states", "method": {"name": "r²SCAN, with Löwdin's projections of the states", "program": "our DFT code", "known_error": "In our tests on 61 crystals, our DFT code and VASP agreed within 0.05 eV on a centre and 1 point on a share nine times in ten, but another choice of orbitals often changes a share by 10 to 60% of itself, and typically moves a centre by 0.1 eV, or by 0.3 for an early metal's d and 0.7 for a metal's p."}, "notes": ["Our DFT code projects the states on free atoms' orbitals, made orthogonal by Löwdin's method, and our own script averages over energy, so counts and shares are approximate.", "A shell's centre is the mean energy of the middle 80% of its filled states, over all its element's atoms, and its marks are the means around their 10% and 90% points. Its count includes its share of the bonds, so a formally empty shell has one too.", "Energies are from the Fermi level, and states are counted down to −17 eV. A shell may have gaps between its marks, so its centre is a mean and needn't be a level. Weight in a distant band can pull a mark far out, and the centre too.", "Densities of states are of both spins, and are converged to about 5%, except beside narrow peaks and in dips. Those at the Fermi level are averaged over about 0.1 eV, so beside a steep edge they take in its tail.", "The rest of the states lies in shells that aren't named, such as most elements' outer s, or in no orbital, as between the atoms. Most metals' empty p shells aren't projected on, so their neighbours' counts and shares take in part of that weight.", "These states are calculated without spin–orbit coupling, which would split Sb 5p.", "The remaining notes are on the crystal's structure and ground state.", "r²SCAN puts the magnetic metals Cr, Fe and Co too low in energy beside many of their compounds, so one that has been made can seem unstable, most of all where that element is among its competing phases.", "r²SCAN can give a metal moments that are too large, or that the real one lacks, and can choose the wrong order."], "structure": {"cell": {"a": 11.122, "c": 5.515}, "sites": [["Zr", "4c", 0, 0.5, 0], ["Zr", "16k", 0.0757, 0.2113, 0.7532], ["Cr", "2a", 0, 0, 0], ["Sb", "8j", 0.3367, 0.8367, 0.25], ["As", "2b", 0, 0, 0.5]], "relaxed_in": "r²SCAN", "starting_structure": "a calculated one, made by putting other elements into a structure from the Materials Project or the Crystallography Open Database and relaxing it with the learned potential PET-OMat"}, "values": {"filled_shells": {"Zr 4d": {"electrons_per_atom": 3.2, "centre_eV": -1.76, "lower_mark_eV": -5.1, "upper_mark_eV": -0.3}, "Cr 3d": {"electrons_per_atom": 4.9, "centre_eV": -1.96, "lower_mark_eV": -3.3, "upper_mark_eV": -0.6}, "Sb 5s": {"electrons_per_atom": 1.5, "centre_eV": -10.27, "lower_mark_eV": -10.8, "upper_mark_eV": -8.6}, "Sb 5p": {"electrons_per_atom": 3.6, "centre_eV": -3.67, "lower_mark_eV": -5.1, "upper_mark_eV": -2.1}, "As 4s": {"electrons_per_atom": 1.5, "centre_eV": -12.04, "lower_mark_eV": -12.2, "upper_mark_eV": -10.2}, "As 4p": {"electrons_per_atom": 3.7, "centre_eV": -4.28, "lower_mark_eV": -5.4, "upper_mark_eV": -2.7}}, "states_at_the_fermi_level_per_eV_per_atom": 0.71, "mean_states_per_eV_per_atom_in_ranges_from_the_fermi_level": {"−1.5 to 0 eV": 0.94, "−0.3 to 0 eV": 0.74, "0 to 0.3 eV": 0.67, "0 to 1.5 eV": 0.66}, "shares_at_the_fermi_level_percent": {"Zr 4d": 78, "Cr 3d": 8, "Sb 5p": 4, "As 4p": 1, "the rest": 9}, "states_at_the_fermi_level_per_eV_per_atom_of_its_element": {"Zr 4d": 0.88, "Cr 3d": 0.89, "Sb 5s": 0.012, "Sb 5p": 0.11, "As 4s": 0.019, "As 4p": 0.095}}, "ground_state": {"method": "r²SCAN", "program": "our DFT code", "energy_above_hull_meV_per_atom": 31, "magnetic_order": "antiferromagnetic"}, "notes_on_the_results": {"notes": ["Within 1.5 eV of the Fermi level the density of states, per eV and atom and averaged over about 0.1 eV, is highest (1.36) at −0.90 eV. It stays above half of that from −1.23 to +0.08 eV. Within 1.5 eV of the Fermi level it is lowest (0.55) at +0.50 eV."]}, "run_times": {"this_property": ["Our DFT code, r²SCAN single point with density of states (32 atoms, 112 k-points, 432-point k-mesh for the density of states, spin-polarised): 18 min on 16 vCPUs (AMD EPYC)."]}}